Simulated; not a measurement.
{"material": "amorphous SiO₂/largely crystalline HfO₂ with an oxide layer of 50% In and 50% La, at 10.9×10¹⁴ cations/cm²", "family": "thinner and thicker dipole layers between amorphous silica and largely crystalline hafnia", "design": {"dopant": "In", "codopant": "La", "share": 50, "cations": 12}, "added_cations_1e14_per_cm2": {"In": 5.44, "La": 5.44}, "method": "Learned potentials made this structure. NEP89 quenched the two films, and PET-MAD relaxed them, and then, with every mass set to 25 u, melted the middle of the stack at 5000 K, held it at 3200 K for 4.5 ps, cooled it to 1400 K in 9 ps and then to 100 K, and relaxed it. r²SCAN at 500 eV (PAW, Γ point, dipole correction) then relaxed it for up to 12 steps, towards 0.12 eV/Å. Atoms tagged 0 stayed where the potentials put them, and those tagged 2 moved as one body. The undoped stacks' and crystalline oxides' values were calculated beforehand in the DFT code, with the same PAW files. A threshold shift is the vacuum step of a blank, which is the same stack with a layer of HfO₂, less this stack's. The blank's layer has as many cations as this one. What HSE06 adds to the blank is taken from a blank with eight. No cell was tested for whether bonds still join the silica to the hafnia.", "check_against_measurements": "At this dose the method failed its check. With La, Al and Y, mean shifts from the blank were 0.37 V off, where predicting no shift gives 0.29, though the three came out in the measured order. From the stack with no layer, which wasn't the check's zero, they were 0.20 V off. The measured values were interpolated or scaled from other doses, and the other elements and quantities are unchecked at this one. No measured shift was compared for In. Measured with La alone, in other stacks: −55 mV for each 10¹⁴/cm² (Suarez-Segovia et al., IEEE Electron Device Letters), and −0.35 V from a cap of unknown dose (Sato et al., VLSI Symposium 2008).", "limits": "There is no silicon channel, gate metal or fixed charge, and the layer was put at the interface by hand. The potentials have no explicit long-range electrostatics. PET-MAD's energies favour large dipoles more than r²SCAN's do, so it probably exaggerates differences between layers. The slab's free faces can set its gap. The melt's height is fixed by an assumed volume for each oxide, which the added thickness mostly repeats.", "note": "This is one small glass. Its step scatters from glass to glass by 0.6 to 1.2 V, depending on the layer, so only the mean of many is a prediction. A state's shares are as the DFT code divides it among the atoms, and another division would give other shares.", "zero_of_the_shifts": "The blank only adds HfO₂ to HfO₂, which should shift nothing, yet its vacuum step lies 0.41 ± 0.05 V from that of the stack with no layer, for an unknown cause. So the zero of these shifts is unsure by about that much, and those from the blank were mostly more negative than the measured ones.", "threshold_shift_of_all_cells_V": {"mean": -0.712, "standard_error": 0.066, "cells": 126, "mean_from_the_stack_with_no_layer": -0.309}, "r2SCAN": {"vacuum_step_hafnia_less_silica_eV": 0.564, "slab_gap_eV": 2.768, "highest_filled_state_shares": {"O": 0.96, "Si": 0.0, "Hf": 0.04, "La": 0.0, "In": 0.0}, "lowest_empty_state_shares": {"O": 0.58, "Si": 0.02, "Hf": 0.02, "La": 0.04, "In": 0.34}, "threshold_shift_V": -1.621, "largest_force_left_eV_per_angstrom": 0.07, "dopants": {"In": {"effective_coordination_number": 4.82, "oxygen_bond_angstrom": 2.136, "share_of_its_oxygens_on_Si": 0.38, "share_of_its_oxygens_on_Hf": 0.42}, "La": {"effective_coordination_number": 4.86, "oxygen_bond_angstrom": 2.418, "share_of_its_oxygens_on_Si": 0.3, "share_of_its_oxygens_on_Hf": 0.48}}, "Si_O_Si_bridges": 42, "oxygens_on_one_Si": 12, "O_O_bonds": 0}, "structure_from_the_learned_potentials": {"cell_angstrom": [10.5, 10.5, 31.0], "elements": "O Si O O Si O O O Si O O O Si Si O O Si O O Si Si Si O O O O O O O Si Si O O Si O Si Si O Si O O O O O O O Si O O Si O Si O Si O Si O O O Si O O O Si O O Si Si O O O O O O Hf O O Hf O Hf O Hf O O Hf O O O O O O Hf O O Hf Hf O O Hf O Hf O O O O O O Hf Hf Hf O Hf O Hf Hf O Hf O O O O Hf O O O Hf Hf O O Hf O O O Hf O O Hf O O O Hf O O O O O La In O In La O O O In In La O O O O In In O O O O La O O O La La O", "tags": "111010011110011110000000011011011100110100001000111110100110100100001011222122221211212122112121111122112111112221121122112212211222121112221221111111111111111111111111111111", "positions_angstrom": [[9.575, 6.963, 12.285], [10.365, 4.377, 14.106], [5.95, 6.09, 9.401], [5.727, 4.44, 7.543], [5.886, 8.028, 11.35], [9.86, 3.636, 6.143], [4.069, 10.345, 7.882], [5.689, 9.519, 11.963], [0.914, 3.388, 11.276], [6.685, 3.556, 13.567], [5.975, 6.851, 12.431], [3.89, 1.062, 5.54], [5.192, 7.603, 6.327], [7.187, 2.171, 9.925], [1.067, 4.608, 10.207], [3.158, 5.91, 9.473], [1.533, 6.06, 9.564], [2.062, 2.992, 5.892], [9.553, 6.292, 6.301], [6.739, 4.906, 8.701], [4.602, 10.347, 6.337], [10.162, 10.208, 6.769], [0.714, 2.523, 8.08], [4.682, 3.587, 5.455], [3.867, 2.398, 7.798], [0.218, 3.116, 15.046], [2.254, 2.801, 12.022], [0.279, 1.008, 5.972], [8.667, 1.952, 9.254], [8.466, 8.624, 9.611], [3.622, 2.554, 6.178], [1.062, 7.273, 10.533], [4.837, 2.629, 11.888], [4.894, 10.238, 13.164], [6.201, 0.14, 6.504], [4.479, 6.776, 9.171], [0.021, 8.084, 11.55], [0.398, 1.995, 10.556], [4.22, 1.172, 8.824], [3.303, 1.241, 10.133], [7.399, 4.626, 5.567], [4.439, 8.884, 5.629], [8.222, 4.952, 8.014], [5.248, 6.187, 5.533], [5.836, 1.457, 9.281], [1.017, 6.368, 8.009], [5.783, 4.693, 5.951], [9.318, 7.638, 8.637], [5.338, 5.298, 15.942], [2.584, 1.833, 16.949], [8.762, 4.974, 16.871], [3.481, 1.8, 11.654], [0.718, 8.865, 12.781], [8.778, 4.847, 6.468], [3.505, 0.489, 12.626], [7.301, 9.563, 7.007], [8.658, 9.953, 6.228], [10.434, 3.861, 12.475], [8.806, 4.866, 14.185], [10.303, 7.266, 7.393], [7.272, 1.877, 11.532], [10.142, 0.188, 8.323], [4.367, 7.405, 7.698], [6.213, 2.287, 12.728], [7.586, 9.566, 8.61], [0.325, 8.695, 6.739], [10.347, 1.604, 9.091], [0.586, 2.57, 6.464], [7.353, 7.935, 10.577], [6.732, 8.081, 6.604], [9.613, 9.137, 10.645], [4.636, 7.936, 10.294], [8.782, 9.335, 23.53], [5.283, 6.612, 23.73], [1.784, 8.087, 25.115], [1.048, 1.278, 16.999], [3.525, 1.691, 25.539], [0.03, 0.25, 24.009], [5.276, 4.083, 23.533], [0.03, 5.499, 24.016], [8.787, 5.226, 19.905], [5.285, 8.086, 25.12], [0.018, 5.228, 21.884], [5.244, 10.282, 19.712], [7.031, 0.248, 24.016], [7.058, 7.934, 21.608], [7.029, 1.688, 25.544], [5.386, 5.115, 19.803], [0.033, 9.382, 25.482], [1.781, 6.612, 23.727], [0.005, 2.683, 21.699], [7.077, 6.488, 20.214], [1.78, 1.363, 23.723], [0.05, 8.004, 21.642], [8.777, 2.835, 25.12], [1.814, 9.048, 21.448], [3.56, 2.649, 21.637], [7.008, 10.4, 21.901], [8.807, 3.84, 21.369], [1.779, 2.395, 19.82], [1.777, 2.834, 25.117], [7.036, 9.382, 25.493], [8.92, 0.061, 19.868], [2.758, 3.422, 17.208], [3.532, 6.942, 25.539], [1.802, 7.708, 19.78], [3.564, 10.49, 21.8], [5.312, 3.765, 21.34], [0.068, 1.235, 20.268], [1.814, 3.775, 21.432], [0.029, 1.688, 25.54], [3.531, 5.499, 24.014], [8.782, 6.613, 23.728], [3.462, 6.429, 20.102], [3.516, 1.216, 20.087], [8.78, 1.365, 23.727], [0.04, 6.515, 20.246], [1.688, 5.109, 19.929], [3.535, 9.385, 25.491], [0.034, 6.94, 25.544], [0.038, 0.001, 21.911], [8.738, 9.207, 21.374], [5.288, 9.333, 23.534], [5.281, 1.361, 23.73], [6.978, 7.06, 18.093], [8.784, 8.086, 25.117], [7.03, 5.498, 24.018], [7.024, 5.197, 21.87], [1.699, 10.375, 19.868], [3.53, 0.249, 24.013], [7.02, 4.131, 25.494], [1.787, 9.334, 23.53], [3.504, 7.937, 21.641], [5.277, 2.836, 25.119], [7.112, 2.755, 21.125], [8.829, 7.696, 19.822], [5.322, 9.14, 21.461], [8.771, 4.085, 23.536], [7.035, 6.938, 25.545], [1.777, 4.083, 23.534], [8.863, 6.964, 17.399], [0.023, 4.13, 25.49], [3.526, 4.134, 25.491], [5.224, 7.626, 19.958], [3.579, 6.084, 18.039], [6.415, 2.978, 17.183], [7.083, 1.55, 19.065], [5.642, 8.67, 18.227], [8.712, 7.59, 15.415], [4.764, 4.228, 17.799], [3.535, 6.76, 15.832], [3.552, 5.19, 21.78], [6.541, 10.175, 16.947], [1.536, 8.236, 15.649], [8.321, 9.654, 15.944], [4.598, 0.014, 16.126], [0.204, 3.948, 17.712], [0.883, 5.606, 14.434], [3.531, 0.92, 17.929], [4.608, 9.296, 14.415], [6.94, 3.827, 9.914], [0.053, 7.539, 14.336], [7.157, 4.267, 15.656], [0.145, 6.396, 18.114], [5.871, 0.982, 13.666], [9.376, 2.669, 19.339], [3.943, 8.721, 17.078], [1.317, 9.083, 17.753], [9.444, 0.176, 14.686], [4.946, 2.599, 19.564], [9.554, 8.971, 17.468], [0.888, 0.918, 14.391], [7.756, 5.475, 12.229], [3.136, 1.335, 15.46]]}, "structure_after_r2SCAN": {"cell_angstrom": [10.5, 10.5, 31.0], "elements": "O Si O O Si O O O Si O O O Si Si O O Si O O Si Si Si O O O O O O O Si Si O O Si O Si Si O Si O O O O O O O Si O O Si O Si O Si O Si O O O Si O O O Si O O Si Si O O O O O O Hf O O Hf O Hf O Hf O O Hf O O O O O O Hf O O Hf Hf O O Hf O Hf O O O O O O Hf Hf Hf O Hf O Hf Hf O Hf O O O O Hf O O O Hf Hf O O Hf O O O Hf O O Hf O O O Hf O O O O O La In O In La O O O In In La O O O O In In O O O O La O O O La La O", "tags": "111010011110011110000000011011011100110100001000111110100110100100001011222122221211212122112121111122112111112221121122112212211222121112221221111111111111111111111111111111", "positions_angstrom": [[9.63, 6.966, 12.21], [10.446, 4.318, 14.029], [5.954, 6.098, 9.38], [5.727, 4.44, 7.543], [5.895, 8.049, 11.321], [9.86, 3.636, 6.143], [4.069, 10.345, 7.882], [5.73, 9.567, 11.854], [0.946, 3.375, 11.233], [6.758, 3.534, 13.476], [5.963, 6.891, 12.416], [3.89, 1.062, 5.54], [5.192, 7.603, 6.327], [7.191, 2.161, 9.893], [1.089, 4.588, 10.154], [3.173, 5.887, 9.451], [1.551, 6.048, 9.546], [2.062, 2.992, 5.892], [9.553, 6.292, 6.301], [6.739, 4.906, 8.701], [4.602, 10.347, 6.337], [10.162, 10.208, 6.769], [0.714, 2.523, 8.08], [4.682, 3.587, 5.455], [3.867, 2.398, 7.798], [0.311, 3.05, 14.939], [2.294, 2.811, 11.972], [0.279, 1.008, 5.972], [8.674, 1.97, 9.21], [8.473, 8.627, 9.611], [3.622, 2.554, 6.178], [1.099, 7.282, 10.482], [4.875, 2.614, 11.836], [4.94, 10.232, 13.093], [6.201, 0.14, 6.504], [4.479, 6.776, 9.171], [0.065, 8.1, 11.5], [0.416, 1.971, 10.542], [4.22, 1.172, 8.824], [3.297, 1.24, 10.115], [7.399, 4.626, 5.567], [4.439, 8.884, 5.629], [8.222, 4.952, 8.014], [5.248, 6.187, 5.533], [5.839, 1.454, 9.242], [1.017, 6.368, 8.009], [5.783, 4.693, 5.951], [9.318, 7.638, 8.637], [5.481, 5.166, 15.793], [2.689, 1.71, 16.788], [8.922, 4.878, 16.758], [3.512, 1.796, 11.634], [0.799, 8.87, 12.701], [8.778, 4.847, 6.468], [3.537, 0.467, 12.569], [7.301, 9.563, 7.007], [8.658, 9.953, 6.228], [10.449, 3.841, 12.396], [8.888, 4.807, 14.121], [10.303, 7.266, 7.393], [7.3, 1.821, 11.476], [10.142, 0.188, 8.323], [4.367, 7.405, 7.698], [6.257, 2.265, 12.672], [7.586, 9.566, 8.61], [0.325, 8.695, 6.739], [10.347, 1.604, 9.091], [0.586, 2.57, 6.464], [7.361, 7.92, 10.551], [6.732, 8.081, 6.604], [9.63, 9.156, 10.619], [4.628, 7.934, 10.285], [8.946, 9.151, 23.335], [5.447, 6.428, 23.534], [1.948, 7.902, 24.92], [1.155, 1.156, 16.856], [3.689, 1.506, 25.344], [0.193, 0.066, 23.814], [5.44, 3.898, 23.338], [0.194, 5.314, 23.821], [8.963, 5.079, 19.722], [5.449, 7.901, 24.925], [0.183, 5.053, 21.69], [5.385, 10.134, 19.525], [7.195, 0.064, 23.821], [7.225, 7.761, 21.408], [7.192, 1.504, 25.349], [5.553, 4.959, 19.607], [0.197, 9.197, 25.287], [1.945, 6.427, 23.532], [0.158, 2.508, 21.517], [7.23, 6.317, 20.029], [1.943, 1.178, 23.528], [0.201, 7.84, 21.456], [8.941, 2.65, 24.925], [1.978, 8.89, 21.268], [3.712, 2.472, 21.465], [7.168, 10.23, 21.69], [8.966, 3.672, 21.18], [1.929, 2.244, 19.636], [1.941, 2.65, 24.921], [7.2, 9.197, 25.297], [9.086, -0.105, 19.672], [2.878, 3.293, 17.048], [3.696, 6.758, 25.344], [1.964, 7.557, 19.616], [3.722, 10.314, 21.613], [5.463, 3.604, 21.159], [0.222, 1.077, 20.082], [1.967, 3.609, 21.246], [0.193, 1.503, 25.345], [3.694, 5.314, 23.819], [8.946, 6.428, 23.533], [3.617, 6.278, 19.923], [3.671, 1.064, 19.921], [8.944, 1.181, 23.532], [0.202, 6.364, 20.078], [1.829, 4.952, 19.736], [3.699, 9.2, 25.296], [0.198, 6.755, 25.348], [0.203, -0.168, 21.709], [8.895, 9.041, 21.178], [5.452, 9.148, 23.339], [5.445, 1.177, 23.535], [7.112, 6.914, 17.902], [8.948, 7.901, 24.922], [7.194, 5.313, 23.822], [7.18, 5.03, 21.672], [1.866, 10.225, 19.684], [3.694, 0.064, 23.818], [7.184, 3.946, 25.299], [1.951, 9.149, 23.334], [3.662, 7.762, 21.461], [5.441, 2.652, 24.924], [7.262, 2.596, 20.94], [8.987, 7.546, 19.593], [5.483, 8.976, 21.278], [8.935, 3.9, 23.341], [7.198, 6.754, 25.35], [1.941, 3.899, 23.338], [9.021, 6.87, 17.275], [0.186, 3.946, 25.295], [3.69, 3.949, 25.296], [5.38, 7.468, 19.785], [3.732, 5.955, 17.86], [6.542, 2.829, 17.032], [7.242, 1.389, 18.908], [5.794, 8.521, 18.065], [8.796, 7.486, 15.256], [4.882, 4.078, 17.644], [3.719, 6.649, 15.642], [3.716, 5.013, 21.573], [6.672, 10.05, 16.796], [1.716, 8.168, 15.462], [8.435, 9.536, 15.794], [4.715, -0.085, 16.027], [0.372, 3.847, 17.609], [0.971, 5.544, 14.298], [3.646, 0.791, 17.756], [4.699, 9.23, 14.294], [6.929, 3.813, 9.893], [0.176, 7.484, 14.261], [7.31, 4.162, 15.602], [0.324, 6.304, 17.937], [5.906, 0.97, 13.607], [9.52, 2.521, 19.174], [4.086, 8.591, 16.932], [1.502, 8.92, 17.615], [9.47, 0.118, 14.515], [5.084, 2.454, 19.381], [9.736, 8.859, 17.251], [0.946, 0.813, 14.289], [7.776, 5.525, 12.286], [3.233, 1.222, 15.302]]}, "run_times": ["melt and quench of 2 cells with the learned potential PET-MAD, 64 runs (174 atoms): 2,218 to 4,965 s each on 4 vCPUs (AMD EPYC, Intel Xeon).", "r²SCAN relaxation, 128 runs (174 atoms): 149 to 1,180 s each on 16 vCPUs (AMD EPYC, Intel Xeon).", "HSE06 single point, 4 runs (174 atoms): 470 to 795 s each on 16 vCPUs (AMD EPYC, Intel Xeon)."]}